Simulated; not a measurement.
{"formula": "ZrTiAsP", "space_group": "P-6m2", "property": "electric field gradients and quadrupole couplings", "method": {"name": "r²SCAN", "program": "dft", "known_error": "In our tests on 74 crystals, 83 quadrupole couplings of various elements lay typically 10% from the measured ones, and within 25% four times in five, though small ones can be far off."}, "notes": ["The gradients are for atoms at rest. Vzz is the tensor's principal value of largest size. A coupling is the size of eQVzz/h, for the isotope's tabulated quadrupole moment Q (Stone, IAEA, INDC(NDS)-0833, 2021). A site's number counts its element's sites in the structure's order."], "caution": "Some of these results are doubtful; see the notes after them.", "structure": {"cell": {"a": 3.661, "c": 12.297}, "sites": [["Zr", "2g", 0, 0, 0.3551], ["Ti", "2h", "1/3", "2/3", 0.1317], ["As", "1a", 0, 0, 0], ["As", "1d", "1/3", "2/3", 0.5], ["P", "2i", "2/3", "1/3", 0.2338]], "relaxed_in": "r²SCAN", "starting_structure": "a calculated one from the Open Quantum Materials Database"}, "values": {"sites": {"Zr": {"Vzz_1e21_V_per_m2": -2.4, "asymmetry": 0.0, "isotope": "91Zr", "quadrupole_coupling_size_MHz": 10.2, "highest_NQR_line_MHz": 3.06}, "Ti": {"Vzz_1e21_V_per_m2": -1.8, "asymmetry": 0.0, "isotope": "49Ti", "quadrupole_coupling_size_MHz": 10.8, "highest_NQR_line_MHz": 2.31}, "As1": {"Vzz_1e21_V_per_m2": -1.46, "asymmetry": 0.0, "Vzz_axis": "along c", "isotope": "75As", "quadrupole_coupling_size_MHz": 11.0, "highest_NQR_line_MHz": 5.5}, "As2": {"Vzz_1e21_V_per_m2": -0.73, "asymmetry": 0.0, "Vzz_axis": "along c", "isotope": "75As", "quadrupole_coupling_size_MHz": 5.49, "highest_NQR_line_MHz": 2.74}, "P": {"Vzz_1e21_V_per_m2": 0.95, "asymmetry": 0.0}}}, "ground_state": {"method": "r²SCAN", "program": "dft", "energy_above_hull_meV_per_atom": 14, "magnetic_order": "none"}, "notes_on_the_results": {"notes": ["By Löwdin's projections, As1's p orbital along the axis of Vzz holds 1.32 electrons, and the two across it 1.29 each on average; As2's p orbital along the axis of Vzz holds 1.31 electrons, and the two across it 1.28 each on average. These counts move charge from anions to cations, so they compare only between sites with like neighbours, and to about 0.03 electron. In our tests an imbalance of under 0.2 electron followed the gradient poorly.", "At Zr, Ti and P, a coarser mesh of k-points may change the gradient by up to a quarter, or by 0.04 × 10²¹ V/m² where it is small."]}, "run_times": {"this_property": ["r²SCAN single point with electric field gradients (8 atoms, 3,388 k-points): 16 s on 16 vCPUs (AMD EPYC).", "r²SCAN single point with electric field gradients (8 atoms, 1,734 k-points): 34 s on 4 vCPUs (AMD EPYC).", "r²SCAN single point (8 atoms, 784 k-points): 28 s on 4 vCPUs (AMD EPYC).", "Together these used 8.4 vCPU-minutes."]}}